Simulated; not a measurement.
{"material": "amorphous Hf₈₄Al₁₆ oxide", "nominal_atomic_percent": {"Al": 5.48, "Hf": 28.77, "O": 65.75}, "how_its_cells_were_made": "The learned potential PET-MAD-S 1.6 cooled 6 melts of about 101 atoms (starting temperature 4200 to 4500 K) at 93 to 99 K/ps, with its pressure corrected to DFT's, to 45% of their starting temperature, and then to 300 K in a few ps. VASP, in r²SCAN+rVV10 without spin, then relaxed each glass's atoms and volume at 0 K. Springs kept the hot anions from pairing. So fast a quench leaves more disorder than a real glass has, and the composition may really crystallise or unmix.", "cell": "Number 4 of 6. One cell's values scatter about the glass's.", "atoms_in_the_cell": {"Al": 6, "Hf": 28, "O": 65}, "structure": {"method": "A learned potential's quench, last relaxed in r²SCAN+rVV10 by our DFT code.", "cubic_cell_side_angstrom": 10.659, "positions_angstrom": {"Al": [[1.29, 0.78, 8.8], [3.92, 1.9, 10.05], [0.75, 8.65, 6.92], [10.02, 3.52, 8.1], [7.29, 3.68, 5.91], [0.95, 5.96, 8.44]], "Hf": [[7.73, 10.18, 8.74], [10.41, 9.04, 0.6], [5.09, 1.9, 3.8], [4.32, 4.34, 7.19], [9.95, 0.25, 3.13], [9.65, 1.95, 0.26], [7.08, 0.16, 5.28], [4.36, 0.12, 7.36], [1.18, 5.65, 2.41], [8.94, 5.31, 0.22], [1.23, 8.63, 3.77], [3.27, 7.18, 6.92], [3.05, 8.79, 1.0], [9.5, 3.43, 3.35], [6.53, 7.09, 6.22], [8.65, 7.31, 8.56], [5.89, 6.94, 0.84], [10.47, 0.98, 6.23], [2.27, 3.36, 4.69], [2.09, 1.4, 1.56], [3.31, 4.93, 10.37], [6.4, 3.5, 1.2], [5.1, 8.54, 3.61], [6.95, 2.62, 8.8], [4.61, 5.3, 4.12], [9.66, 6.02, 5.7], [6.8, 10.33, 1.7], [8.72, 7.13, 2.79]], "O": [[0.24, 2.0, 8.0], [6.87, 2.2, 4.9], [6.04, 3.35, 7.22], [5.03, 6.21, 7.54], [3.96, 3.42, 8.92], [3.19, 8.96, 3.22], [3.45, 0.33, 0.59], [5.16, 4.99, 0.49], [0.84, 10.28, 7.52], [0.08, 6.8, 4.06], [8.53, 0.17, 6.68], [1.93, 8.23, 5.63], [2.86, 4.89, 3.15], [9.1, 0.07, 1.15], [3.84, 7.08, 0.14], [9.93, 7.74, 6.8], [6.22, 1.63, 2.01], [1.51, 1.97, 5.76], [9.85, 5.13, 2.13], [5.1, 8.92, 1.41], [4.58, 7.21, 5.16], [5.16, 6.65, 2.75], [0.77, 1.06, 10.46], [6.16, 5.11, 5.45], [8.1, 6.96, 4.72], [0.56, 4.2, 4.01], [3.06, 0.98, 8.68], [7.47, 4.04, 10.07], [6.8, 9.94, 10.41], [9.56, 7.27, 0.87], [1.51, 9.05, 10.39], [9.37, 9.11, 9.41], [8.08, 5.99, 7.12], [1.55, 7.55, 8.0], [4.23, 3.28, 5.25], [7.17, 8.46, 7.75], [8.49, 3.16, 7.31], [5.66, 2.2, 10.33], [7.19, 8.31, 2.32], [8.03, 10.59, 3.54], [1.57, 7.57, 1.99], [7.45, 6.72, 10.05], [9.65, 1.77, 4.52], [5.54, 10.53, 3.42], [2.98, 5.26, 5.84], [10.02, 3.67, 9.89], [8.44, 3.03, 1.59], [0.22, 10.12, 4.85], [8.44, 1.35, 9.42], [4.13, 8.89, 7.45], [8.66, 4.36, 4.9], [10.12, 6.15, 9.34], [0.09, 2.05, 2.15], [4.87, 0.66, 5.6], [2.96, 2.92, 0.51], [1.15, 10.26, 2.2], [9.93, 8.84, 2.77], [5.47, 3.81, 3.0], [1.53, 5.23, 0.53], [7.44, 5.66, 1.72], [2.67, 5.47, 8.48], [0.14, 4.89, 7.2], [6.12, 0.66, 8.04], [3.0, 1.99, 3.29], [6.4, 8.91, 5.25]]}}, "density": {"method": "The volume that VASP's r²SCAN+rVV10 gave after the learned potential's quench.", "known_error": "It was 4% from the measured density (root mean square) in 45 oxide glasses and dense films.", "g_per_cm3": 8.5}, "thermal_conductivity": {"method": "Calculated by the harmonic theory of Allen and Feldman, in r²SCAN+rVV10 without spin, by our plane-wave PAW DFT code. That relaxed the cell's atoms again at its volume, to 0.003 eV/Å, and found its force constants by perturbation theory, at 500 eV and Γ. They were interpolated to 4×4×4 wavevectors, with the long-ranged forces of the Born charges. A mode's diffusivity sums its couplings to the others by the heat flux, and we gave that sum's delta function a Gaussian's standard deviation of 1.2 meV, which is four spacings of the lower half of the modes. The modes have Bose–Einstein statistics, and the structure is frozen at every temperature. Anharmonicity, the long free paths of sound waves, any electrons' heat and a film's interfaces are left out.", "known_error": "It usually reads low, and it failed its check on films. For about 55 bulk oxide glasses at room temperature, it gave a median 0.8 of the measured value, and 0.65 to 1.1 for eight in ten. About a quarter of those were measured as diffusivities, which we multiplied by our own heat capacities. For 19 oxide and nitride films the median was 0.8 too, but that range was 0.5 to 1.6, and it predicted the changes between one laboratory's films no better than assuming none. In–Zn and In–Ga–Zn oxides read 0.45 to 0.75, and no oxide of Hf or Zr could be checked. Other temperatures are nearly unchecked, and the cold values can be much lower still, as Si₃N₄'s was at 100 K.", "at_300_k_w_per_m_k": 0.86, "along_x_y_and_z_at_300_k_w_per_m_k": [0.867, 0.881, 0.833], "by_temperature_w_per_m_k": {"100 K": 0.41, "150 K": 0.571, "200 K": 0.697, "250 K": 0.791, "300 K": 0.86, "400 K": 0.948, "500 K": 0.998, "600 K": 1.03}}, "dielectric_response": {"method": "Perturbation theory in r²SCAN+rVV10 by our DFT code, on a shifted 2×2×2 mesh, with the ions' part from the harmonic modes at Γ. One soft mode can dominate that part in a cell.", "known_error": "These weren't themselves checked against measurements. In 356 oxide cells both constants were a median 2% above those of a method in VASP, whose static constant erred by about 25% against measured oxides. That one was 1.6 to 1.8 times too high for five of nine films with much La or Zr, and only 0.4 to 0.6 of the four highest measured constants, those of Nb₂O₅, SrTa₂O₆, LaLuO₃ and a bismuth borate.", "electronic_dielectric_constant": 4.1, "static_dielectric_constant": 17.5, "mean_born_charges_e": {"Al": 3.08, "Hf": 4.92, "O": -2.4}}, "run_times": ["r²SCAN+rVV10 relaxation, perturbation theory with a field and Allen–Feldman sums in our DFT code (99 atoms): 719 s on 16 vCPUs (AMD EPYC)."]}